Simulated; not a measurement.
{"formula": "Gd5Pb3", "space_group": "P6_3/mcm", "property": "electric field gradients and quadrupole couplings", "method": {"name": "r²SCAN", "program": "dft", "known_error": "In our tests on 74 crystals, none a known magnet or with a U, 83 quadrupole couplings lay typically 10% from the measured ones, but small ones can be far off, and in four salts with nearly degenerate d orbitals Fe's Mössbauer splittings were mostly 1.6 to 3 times too large."}, "notes": ["The gradients are for atoms at rest. Vzz is the tensor's principal value of largest size. A coupling is the size of eQVzz/h, for the isotope's tabulated quadrupole moment Q (Stone, IAEA, INDC(NDS)-0833, 2021). A site's number counts its element's sites in the structure's order.", "Spin–orbit coupling is left out, which can move the gradients at and beside Gd and Pb. In our tests it moved some heavy elements' by next to nothing, and Bi's in Bi₂Se₃ by over half.", "The gradient at Gd1 and Gd2 is less sure than the known error says: in our tests on three metals, Gd's was 0.4 to 1.6 times the measured one.", "We haven't compared a gradient at Pb with measurement, so the known error doesn't cover it.", "The gradients are those of the magnetic state, whose order, uneven filling of the orbitals or slight distortion can give a site a gradient or an asymmetry that the structure's symmetry forbids. Where it makes a site's atoms differ, the largest is given. An NQR line leaves out the hyperfine field of that order, which would split it.", "The remaining notes are on the crystal's structure and ground state.", "r²SCAN can choose the wrong magnetic order in a metal."], "caution": "Some of these results are doubtful; see the notes after them.", "structure": {"cell": {"a": 9.24, "c": 6.613}, "sites": [["Gd", "4d", "1/3", "2/3", 0], ["Gd", "6g", 0.259, 0, 0.25], ["Pb", "6g", 0.6166, 0, 0.25]], "relaxed_in": "r²SCAN", "starting_structure": "a calculated one from the Materials Project"}, "values": {"sites": {"Gd1": {"Vzz_1e21_V_per_m2": 2.68, "asymmetry": 0.0, "Vzz_axis": "along c (towards a neighbouring Gd)", "isotope": "155Gd", "quadrupole_coupling_size_MHz": 82.4, "highest_NQR_line_MHz": 41.2}, "Gd2": {"Vzz_1e21_V_per_m2": -12.9, "asymmetry": 0.39, "Vzz_axis": "at right angles to c (towards a neighbouring Pb)", "isotope": "155Gd", "quadrupole_coupling_size_MHz": 395, "highest_NQR_line_MHz": 203}, "Pb": {"Vzz_1e21_V_per_m2": 19.6, "asymmetry": 0.2}}}, "ground_state": {"method": "r²SCAN", "program": "dft", "energy_above_hull_meV_per_atom": 0, "magnetic_order": "ferromagnetic"}, "notes_on_the_results": {"notes": ["At Gd1, a coarser mesh of k-points changes the gradient by 8%.", "At Pb, a coarser mesh of k-points may change the gradient by up to a quarter, or by 0.04 × 10²¹ V/m² where it is small."]}, "run_times": {"this_property": ["r²SCAN single point with electric field gradients, 2 runs (16 atoms, spin-polarised): 59 s (216 k-points) and 1.8 min (490 k-points) on 16 vCPUs (AMD EPYC)."]}}